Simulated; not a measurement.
{"fragment": "Mo(CH3C(O)CC(CH3)O)", "formula": "MoC5H6O2", "face": "Mo(110)", "about": "Part of a network of reactions for the thermal atomic layer deposition of Mo on itself. The slab was cut from the crystal at rev-vdW-DF2's lattice (a = 3.149 Å), and is 6.7 Å thick, with its lowest 50% of atoms held. In rev-vdW-DF2's tests of this slab with Cl, CO and an adatom, a finer k-mesh than the energies' moved an energy of adsorption by up to 0.03 eV (1.5%), a wider cell (where the site was the same) by 0.02 eV (0.8%), and more held layers by 0.02 eV (0.9%), where the percentages are of those energies' mean size. ", "method": "Plane-wave PAW DFT. rev-vdW-DF2 made the structures and vibrations, from starts that learned potentials proposed, and r²SCAN+rVV10, optB88-vdW and RPBE are single points on those structures. optB88-vdW is close kin to rev-vdW-DF2, so their agreement shows little, and RPBE has no dispersion, so it binds large fragments too weakly. A star marks what is adsorbed. Each fragment is alone in its cell on a clean face, where a film that grows is crowded and rough. Energies are electronic, with no zero-point energy unless they say so. The slab is Mo64, with its lowest 32 atoms held, in a cell of 1.12 nm² by 25 Å, with a dipole correction. Its k-mesh is 2×2 shifted for structures and 3×3 for energies, which are extrapolated from a Gaussian smearing of 0.2 eV. Each energy had a search for lower electronic states. rev-vdW-DF2's also tested for a magnet, and the other methods have spin only where it found one. Free molecules and solids were relaxed in rev-vdW-DF2 too, in cells and meshes of their own, and each method has one cutoff for them and the slab. Atoms count as bonded within 1.22 times the sum of their covalent radii plus 0.1 Å, and hollows of different stacking aren't told apart. Wavenumbers are with the slab held still, so by the reduced mass the stretch of a bond to one of its atoms is too low, by up to about half where that atom is much the lighter.", "search": "The learned potential PET-MAD relaxed 112 starts, which were made by docking it at random sites. It then tried 96 changes to the lowest. Another learned potential relaxed 144 more starts. DFT relaxed 5 of the proposed structures.", "known_errors": ["Against 9 binding energies of H, O and small molecules on Ru, Rh and Ir, derived from measurements, the mean absolute error was 0.33 eV (29% of the mean size) in rev-vdW-DF2, 0.49 (43%) in r²SCAN+rVV10, 0.33 (29%) in optB88-vdW and 0.29 (25%) in RPBE. In rev-vdW-DF2, all of them were too strong. RPBE's error is mostly that of NH₃ and two alkanes, which it binds too weakly or not at all. In rev-vdW-DF2, 7 differences between them of over 0.2 eV (0.61 on average) were 25% off, and 100% had the right sign. So rev-vdW-DF2 missed our pass mark (0.2 eV and 25%, with differences under 50% off and 85% right in sign). Trends between faces are barely tested. No measured case had a halogen, a precursor or a large ligand, or was on Mo or a compound.", "In all 26 whole reactions that were checked against tabulated enthalpies (of metal halides, carbonyls and RuO₄), all four methods put the way from the gaseous precursor to the film too far uphill, by a mean 1.6 to 1.9 eV a molecule (47% to 57% of the mean size). Their spread doesn't show this error, and how it's shared among the steps is unknown.", "A random 75 early fragments were searched again, about three times as hard and from another seed. In rev-vdW-DF2 that found a state over 0.1 eV lower (3% of a mean formation energy) in 6 of them, by at most 0.8 eV. The larger ones among them had had about 50 to 65 starts on PET-MAD, where later ones have 112."], "first_starts_that_became_something_else_on_PET-MAD": {"MoO(CH3CCC(CH3)O)*": 10, "Mo* + CH3C(O)CC(CH3)O*": 1, "Mo(cyclo[C(CH3)(O)C(CH3)(O)C])*": 1}, "formation_energy_eV": {"reaction": "Mo(solid) + 5 CH4(g) + 2 H2O(g) → Mo(CH3C(O)CC(CH3)O)* + 9 H2(g)", "rev-vdW-DF2": 3.83, "r²SCAN+rVV10": 4.39, "optB88-vdW": 3.62, "RPBE": 6.04, "range": "2.42 eV, 54% of their mean size (0.77 eV without RPBE)", "signs": "agree"}, "in_rev-vdW-DF2": {"bonded": "Mo to 4 Mo; C to 2 Mo; C to 1 Mo; O to 2 Mo", "bonds_to_the_slab_Å": {"Mo1–Mo(s)": [2.36, 2.54, 2.6, 3.13], "C8–Mo(s)": [2.23, 2.24], "C9–Mo(s)": [2.31], "O14–Mo(s)": [2.11, 2.13]}, "own_bonds_Å": {"C2–C6": 1.51, "Mo1–O7": 2.02, "C6–O7": 1.29, "C6–C8": 1.44, "C8–C9": 1.44, "C9–C10": 1.51, "C9–O14": 1.41}, "bader_charge_e": -1.25, "bader_charges_e": {"Mo1": 0.32, "C2": 0.02, "C6": 0.72, "O7": -1.16, "C8": -0.49, "C9": 0.29, "C10": 0.03, "O14": -1.09}, "work_function_eV": {"clean": 4.84, "with_it": 4.18}, "d_band_centre_of_the_bonded_atoms_when_clean_eV": -0.21, "largest_move_of_a_slab_atom_Å": 0.13, "wavenumbers_cm-1": "60 71 103 131 146 159 172 205 208 223 241 251 292 332 397 446 493 539 589 598 764 866 971 984 1002 1004 1086 1201 1299 1329 1337 1350 1414 1416 1430 1433 2912 2941 2978 3000 3022 3052", "poses_and_their_eV_above_it_on_the_structures_mesh": [["Mo to 4 Mo; C to 2 Mo; C to 1 Mo; O to 2 Mo", 0.0], ["Mo to 4 Mo; C to 2 Mo (×2); O to 2 Mo", 0.08], ["Mo to 4 Mo; C to 3 Mo; C to 2 Mo; O to 2 Mo", 0.1]], "structure_Å": "Mo1 0.00 0.00 1.83; C2 0.19 -3.60 4.16; H3 0.30 -4.68 4.01; H4 0.77 -3.29 5.05; H5 -0.86 -3.37 4.36; C6 0.65 -2.81 2.95; O7 0.45 -1.54 3.05; C8 1.22 -3.52 1.85; C9 2.26 -4.49 2.09; C10 3.19 -4.42 3.27; H11 2.74 -4.89 4.16; H12 3.43 -3.37 3.51; H13 4.13 -4.95 3.06; O14 2.06 -5.83 1.66; Mo(s) -2.02 1.57 0.03; Mo(s) -1.12 -0.98 -0.01; Mo(s) 0.72 1.64 0.02; Mo(s) 1.68 -0.90 0.06; Mo(s) -0.19 -3.53 0.12; Mo(s) 2.59 -3.42 0.07; Mo(s) 0.67 -6.10 0.08; Mo(s) 3.44 -6.12 0.08"}, "run_times": ["a search for a fragment's poses with the learned potential PET-MAD (78 atoms): 461 s on 16 vCPUs (AMD EPYC).", "relaxations with a learned potential, and not DFT (78 atoms): 21 s on one shared H100.", "rev-vdW-DF2 relaxation of a slab, 6 runs (64 to 78 atoms): 29 to 443 s each on 16 vCPUs (AMD EPYC, Intel Xeon).", "rev-vdW-DF2 single point on a slab, with a search for lower electronic states, 4 runs (64 to 78 atoms): 20 to 518 s each on 16 vCPUs (AMD EPYC, Intel Xeon).", "r²SCAN+rVV10 single point on a slab, with a search for lower electronic states, 2 runs (64 to 78 atoms): 156 to 166 s each on 16 vCPUs (AMD EPYC).", "optB88-vdW single point on a slab, with a search for lower electronic states, 2 runs (64 to 78 atoms): 41 to 92 s each on 16 vCPUs (AMD EPYC).", "RPBE single point on a slab, with a search for lower electronic states, 2 runs (64 to 78 atoms): 45 to 63 s each on 16 vCPUs (AMD EPYC).", "rev-vdW-DF2 force constants of an adsorbate by finite differences in the DFT code, 3 runs (78 atoms): 339 to 1,236 s each on 16 vCPUs (AMD EPYC, Intel Xeon)."]}